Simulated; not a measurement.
{"formula": "YAuIn", "space_group": "P6_3/mmc", "property": "Bader charges", "method": {"name": "r²SCAN, with Bader's analysis of the density", "program": "our DFT code", "known_error": "In our tests on over 100 crystals, our DFT code's and VASP's mean charges of an element differed by 0.01 e in the median, and by about 0.3 e at most, in perchlorates, where our DFT code's match a calculation with all the electrons."}, "notes": ["A Bader charge is not an oxidation state: in a salt it's usually smaller, and in an alloy it also counts how the atoms share the space.", "Our own script averages the atoms' charges, and gives any maximum of the density on a bond between two like atoms of a non-metal or metalloid to those atoms.", "Electrons between the atoms, as in an electride, count as an atom's unless the density has a maximum there.", "The values leave out spin–orbit coupling."], "values": {"mean_charges_e": {"Y": 1.71, "Au": -1.48, "In": -0.23}, "mean_basin_volumes_Å3": {"Y": 15.4, "Au": 28.7, "In": 24.5}}, "structure": {"cell": {"a": 5.046, "c": 6.218}, "sites": [["Y", "2c", "1/3", "2/3", 0.25], ["Au", "2d", "1/3", "2/3", 0.75], ["In", "2a", 0, 0, 0]], "relaxed_in": "r²SCAN", "starting_structure": "a calculated one from the Alexandria database"}, "ground_state": {"method": "r²SCAN", "program": "our DFT code", "energy_above_hull_meV_per_atom": 79, "magnetic_order": "none"}, "notes_on_the_results": {"notes": ["The remaining notes are on the crystal's structure and ground state.", "The crystal lies 79 meV per atom above another structure of this formula, a measured one (COD 1510198) in space group P-62m."]}, "run_times": {"this_property": ["Our DFT code, r²SCAN single point with Bader charges (6 atoms, 800 k-points): 15 s on 4 vCPUs (Intel Xeon)."]}}